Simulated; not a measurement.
{"formula": "Ti3V2O9", "space_group": "C2/c", "property": "refractive index and optical absorption", "method": {"name": "r²SCAN+U by independent particles, moved to HSE06's gap, without excitons, local fields, phonons or spin–orbit coupling", "program": "dft", "known_error": "We have no test on magnets, and in our tests on 54 other crystals with direct gaps over 1.2 eV, it missed the refractive index measured below the gap by 3% on average."}, "notes": ["In a magnet one shift for all transitions is crude, and those within an ion's own shell, which colour many such crystals, are missing.", "HSE06 can hold up moments and open a false gap in a compound that is really a metal, as many with one d electron or a mixed valence are.", "The onsets share the error of HSE06's gap. In our tests on seven magnetic oxides of Ti or V, HSE06's gap was 0.9 to 2.2 eV wider than the measured one.", "Coordinates of k are in the reciprocal axes of the conventional cell.", "The remaining notes are on the crystal's structure and ground state.", "In our tests on oxides, the gap in r²SCAN with a U missed measured ones by 0.5 eV on average, and was about as often too wide as too narrow.", "r²SCAN+U can choose the wrong magnetic order, or give one to a crystal that really has none."], "values": {"refractive_index_at_long_wavelengths": 2.41, "electronic_permittivity": 5.83, "refractive_index_at_589_nm": 2.6, "refractive_index_at_589_nm_by_polarisation": {"along c": 2.57, "along b": 2.61, "perpendicular to the bc plane": 2.63}, "birefringence_at_long_wavelengths": 0.072, "birefringence_at_589_nm": 0.063, "abbe_number": null, "onset_of_direct_absorption_at_1_per_μm_eV": 2.51, "onset_above_band_gap_eV": 0.19, "onset_of_direct_absorption_at_10_per_μm_eV": 2.75, "direct_absorption_at_589_nm_per_μm": 0, "efficiency_of_an_ideal_solar_cell_0.5_μm_thick_by_direct_absorption_percent": 13.2}, "structure": {"cell": {"a": 16.96, "b": 5.032, "c": 7.075, "beta": 105.66}, "sites": [["Ti", "4a", 0, 0, 0], ["Ti", "8f", 0.2156, 0.0027, 0.076], ["V", "8f", 0.0749, 0.5004, 0.3953], ["O", "4e", 0, 0.8206, 0.25], ["O", "8f", 0.0442, 0.3402, 0.1261], ["O", "8f", 0.1082, 0.1436, 0.521], ["O", "8f", 0.1767, 0.33, 0.9332], ["O", "8f", 0.2263, 0.1734, 0.3209]], "relaxed_in": "r²SCAN+U (U = 1.4 eV on Ti and 1 eV on V)", "starting_structure": "a calculated one from the Open Quantum Materials Database"}, "ground_state": {"method": "r²SCAN+U", "program": "dft", "energy_above_hull_meV_per_atom": 14, "magnetic_order": "antiferromagnetic"}, "notes_on_the_results": {"notes": ["Every transition is moved up by 1.15 eV, which makes the least direct gap 2.33 eV, as in HSE06. That is also its band gap, to within 0.02 eV.", "The transition across r²SCAN+U's least direct gap, at a point near k = (0, 0.52, 0), is weak: its Kane energy 2|p|²/m is 0.02 eV, as a mean over polarisations. No transition at that point up to 3.0 eV higher has a mean Kane energy of 1 eV.", "Some polarisation reaches 1 per μm at 2.33 eV, and at 2.53 eV all of them do, a spread of 0.20 eV. The first polarisation lies nearly perpendicular to the bc plane and the last along b, 90° apart. In between, the strongest absorption falls back to 1.2 per μm, at 2.51 eV.", "Up to 9 eV, the mean ε₂, smoothed, has peaks of 3.4 at 3.2 eV and 7.6 at 5.6 eV.", "The mean index rises by 0.3203 from 656 to 486 nm, for an Abbe number of 5.0, which doesn't count, since the crystal absorbs at or near those wavelengths.", "Sunlight (AM1.5G) offers 8.6 mA/cm² above the band gap of 2.32 eV, of which a film 500 nm thick on a mirror, with no reflection at its front, absorbs 7.1. With only the radiative loss of a perfect absorber with that gap, a film's efficiency would be 13.2%."]}, "run_times": {"this_property": ["HSE06 single point with band energies (28 atoms, 36 k-points, bands at 3 k-points, spin-polarised): 2.8 min on 16 vCPUs (AMD EPYC).", "r²SCAN+U single point with independent-particle optics, 2 runs (28 atoms, 144 k-points, spin-polarised): 2.1 min (1 k-point for the optics, 85 empty bands) and 12 min (120 empty bands) on 16 vCPUs (AMD EPYC).", "Together these used 4.5 vCPU-hours."]}}